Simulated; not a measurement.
{"formula": "CaLaSbTe", "space_group": "R3m", "property": "Bader charges", "method": {"name": "r²SCAN+rVV10, with Bader's analysis of the density", "program": "our DFT code", "known_error": "In our tests on over 100 crystals, our DFT code's and VASP's mean charges of an element differed by 0.01 e in the median, and by about 0.3 e at most, in perchlorates, where our DFT code's match a calculation with all the electrons."}, "notes": ["A Bader charge is not an oxidation state: in a salt it's usually smaller, and in an alloy it also counts how the atoms share the space.", "Our own script averages the atoms' charges, and gives any maximum of the density on a bond between two like atoms of a non-metal or metalloid to those atoms.", "The values leave out spin–orbit coupling.", "The remaining notes are on the crystal's structure and ground state.", "Without spin–orbit coupling, a narrow gap in r²SCAN+rVV10 of a compound of Sb, Te, Hg or Tl can be too wide as well as too narrow.", "With spin–orbit coupling a gap in r²SCAN+rVV10 is usually too narrow, so it needn't be nearer the real one than the gap without."], "structure": {"cell": {"a": 4.59, "c": 22.221}, "sites": [["Ca", "3a", 0, 0, 0], ["La", "3a", 0, 0, 0.4921], ["Sb", "3a", 0, 0, 0.7462], ["Te", "3a", 0, 0, 0.2485]], "relaxed_in": "r²SCAN+rVV10", "starting_structure": "a calculated one from the Alexandria database"}, "values": {"mean_charges_e": {"Ca": 1.45, "La": 1.65, "Sb": -1.73, "Te": -1.38}, "mean_basin_volumes_Å3": {"Ca": 15.2, "La": 24.1, "Sb": 47.9, "Te": 47.9}}, "ground_state": {"method": "r²SCAN+rVV10", "program": "our DFT code", "energy_above_hull_meV_per_atom": 62, "magnetic_order": "none"}, "run_times": {"this_property": ["Our DFT code, r²SCAN+rVV10 single point with Bader charges (4 atoms, 256 k-points): 15 s on 4 vCPUs (AMD EPYC)."]}}